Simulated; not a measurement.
{"series": "the passivants of one O vacancy (at O263, a vacancy of O) in a stack of SiO₂ on the polar faces of GaN, by the passivant", "what_changes": "the passivant", "about": "These values are gathered from the members' own records, and the series may have further members that aren't given here. A pair of members is compared in the methods that have both. The methods disagree on it if two put it in opposite orders, each by more than any stated margin, and it's otherwise too close to tell if one is within that margin. Signs are counted likewise. A percentage is null where the mean size is within the margin. Agreement between methods doesn't show that they're right.", "quantities": [{"quantity": "the binding energy against the free atoms or radicals, in eV, with the Fermi level at mid-gap in GaN", "methods_and_checks": ["Plane-wave PAW DFT, with waves that fade out about a cutoff of 510 eV and end at 561, the one k-point (¼, ¼, ¼) and 0.01 eV of Gaussian smearing. The meta-GGA r²SCAN and the screened hybrid HSE06 each relaxed all the atoms, at a fixed lattice. The learned potential PET-MAD proposed the forms. Each defect is in its lowest held charge, and a group such as OH is whole unless a note says otherwise. A layer's band edges are calculated apart, in the same functional on a k-mesh, and lined up by the potential at its inner atoms. They are the bulk material's, and lack a thin layer's confinement, though a monolayer's are those of the lone sheet. A crystal's have r²SCAN's shift from spin–orbit coupling, which nothing else has, and a glass's lie in the tails of its bands. Against 10 measured activation energies of H₂'s reaction with dangling bonds and of the H's loss, with zero-point terms, HSE06 was 0.35 eV off on average (16% of their size). That missed our marks, but beat predicting no change between like cases. The others' mean misses were: HISS 0.36 eV (17%), r²SCAN 0.39 eV (18%). At the Si and Ge of a channel, its barriers counted from H₂ in the gas were on average 0.33 eV too low (21%), and its energies to free an H atom 0.48 eV too high (18%). Some of the measured barriers count from H₂ dissolved in the oxide, which could move that first error by 0.1 eV (6%) either way. Those are all in Si, SiGe, SiC or SiO₂, and no other material's, passivant's or step's energy was checked. r²SCAN's anharmonic X–H stretches were on average 2.6% from 12 measured ones, some of them on free surfaces. That failed our check, as it did no better between like cases than predicting no change. Against 10 measured levels of dangling bonds at Si and SiC under SiO₂, HSE06 was 0.58 eV off on average (28% of the gap). That failed our check, as it did no better between like cases than predicting no change. On Si its +1/0 levels were on average 0.31 eV too low (28%), and its 0/−1 levels 0.13 eV too high (12%). On SiC those of a C adatom over a second-layer C, which may not be the measured centre, were 2.01 eV too high (62%). On the hollow site, which was tried afterwards, its +1/0 level was 0.43 eV too low (13%), and its 0/−1 level 0.92 eV too high (28%). Against 46 measured levels of main-group defects in bulk crystals, placed in the middle of such stacks' channels, HSE06 gave a value for 43, and was 0.13 eV off on average (7% of the gap). That missed our marks, but beat predicting no change between like cases. Against 24 measured levels of transition metals placed likewise, HSE06 was 0.18 eV off on average (13% of the gap). That passed our check. Against 9 measured levels in insulators, which are less surely assigned, HSE06 gave a value for 7, and was 0.54 eV off on average (8% of the insulator's calculated gap), mostly too low. That missed our marks, but beat predicting no change between like cases. Against 36 measured valence offsets at insulators, HSE06 was 0.73 eV off on average (36% of their size), mostly too low. That missed our marks, but beat predicting no change between like cases. HSE06's isotropic hyperfine couplings were a median of 22% from 9 measured ones. That missed our marks, but beat predicting no change between like cases. For SiO₂ on the polar faces of GaN, the HSE06 barrier for holes from GaN into amorphous SiO₂, at its (0001) face, is 1.16 eV (53%) under the median of 4 laboratories' measurements, which span 1.4 eV. For SiO₂ on the polar faces of GaN, the HSE06 barrier for holes from GaN into amorphous SiO₂, at its (000-1) face, is 1.60 eV (60%) under the median of 2 laboratories' measurements, which span 1.1 eV. For SiO₂ on the polar faces of GaN, the HSE06 barrier for electrons from GaN into amorphous SiO₂, at its (0001) face, is 0.31 eV (11%) over one laboratory's measurement. For SiO₂ on the polar faces of GaN, the HSE06 barrier for electrons from GaN into amorphous SiO₂, at its (000-1) face, is 1.10 eV (52%) over one laboratory's measurement."], "members": [{"member": "2 F", "note": "At mid-gap HSE06 has the charge +2 when bare, and 0 with the passivant. Bare: In HSE06's charge +2 one of the stack's own H atoms has left its bond (Ga141–H155), which makes another defect. Its energy and levels include that reaction.", "HSE06": 10.29, "HISS": 10.55, "r²SCAN": 10.93}, {"member": "2 H", "note": "At mid-gap HSE06 has the charge +2 when bare, and +2 with the passivant. In HSE06's charge +4 the passivant has left the vacancy's neighbours, and bonds only to O154 and O261. That charge's energies and levels are those of the open vacancy with the passivant beside it. Bare: In HSE06's charge +2 one of the stack's own H atoms has left its bond (Ga141–H155), which makes another defect. Its energy and levels include that reaction. With the passivant: In HSE06's charge +4 and +2 one of the stack's own H atoms has left its bond (Ga141–H155), which makes another defect. Its energy and levels include that reaction.", "HSE06": 5.71, "HISS": 5.75, "r²SCAN": 5.61}, {"member": "F", "note": "At mid-gap HSE06 has the charge +2 when bare, and +1 with the passivant. In HSE06's charge −1 the passivant has left the defect's own atoms, and bonds to Ga144. Bare: In HSE06's charge +2 one of the stack's own H atoms has left its bond (Ga141–H155), which makes another defect. Its energy and levels include that reaction.", "HSE06": 6.07, "HISS": 6.36, "r²SCAN": 6.29}, {"member": "H", "note": "At mid-gap HSE06 has the charge +2 when bare, and +1 with the passivant. In HSE06's charge +3 the passivant has left the vacancy's neighbours, and bonds only to O153. That charge's energies and levels are those of the open vacancy with the passivant beside it. In HSE06's charge +2 the passivant has left the vacancy's neighbours, and bonds only to O261. That charge's energies and levels are those of the open vacancy with the passivant beside it. In HSE06's charge +1 the passivant has left the vacancy's neighbours, and bonds only to O261. That charge's energies and levels are those of the open vacancy with the passivant beside it. In HSE06's charge −1 the passivant has left the defect's own atoms, and bonds to Ga144. Bare: In HSE06's charge +2 one of the stack's own H atoms has left its bond (Ga141–H155), which makes another defect. Its energy and levels include that reaction. With the passivant: In charge +1 the atoms ended in different forms in HSE06 and r²SCAN, so part of their difference is one of structure. With the passivant: In HSE06's charge +3 one of the stack's own H atoms has left its bond (Ga141–H155), which makes another defect. Its energy and levels include that reaction."}]}, {"quantity": "the energy that passivation takes up, in eV, with atoms exchanged with their elements and the Fermi level at mid-gap in GaN", "methods_and_checks": ["Plane-wave PAW DFT, with waves that fade out about a cutoff of 510 eV and end at 561, the one k-point (¼, ¼, ¼) and 0.01 eV of Gaussian smearing. The meta-GGA r²SCAN and the screened hybrid HSE06 each relaxed all the atoms, at a fixed lattice. The learned potential PET-MAD proposed the forms. Each defect is in its lowest held charge, and a group such as OH is whole unless a note says otherwise. A layer's band edges are calculated apart, in the same functional on a k-mesh, and lined up by the potential at its inner atoms. They are the bulk material's, and lack a thin layer's confinement, though a monolayer's are those of the lone sheet. A crystal's have r²SCAN's shift from spin–orbit coupling, which nothing else has, and a glass's lie in the tails of its bands. Against 10 measured activation energies of H₂'s reaction with dangling bonds and of the H's loss, with zero-point terms, HSE06 was 0.35 eV off on average (16% of their size). That missed our marks, but beat predicting no change between like cases. The others' mean misses were: HISS 0.36 eV (17%), r²SCAN 0.39 eV (18%). At the Si and Ge of a channel, its barriers counted from H₂ in the gas were on average 0.33 eV too low (21%), and its energies to free an H atom 0.48 eV too high (18%). Some of the measured barriers count from H₂ dissolved in the oxide, which could move that first error by 0.1 eV (6%) either way. Those are all in Si, SiGe, SiC or SiO₂, and no other material's, passivant's or step's energy was checked. r²SCAN's anharmonic X–H stretches were on average 2.6% from 12 measured ones, some of them on free surfaces. That failed our check, as it did no better between like cases than predicting no change. Against 10 measured levels of dangling bonds at Si and SiC under SiO₂, HSE06 was 0.58 eV off on average (28% of the gap). That failed our check, as it did no better between like cases than predicting no change. On Si its +1/0 levels were on average 0.31 eV too low (28%), and its 0/−1 levels 0.13 eV too high (12%). On SiC those of a C adatom over a second-layer C, which may not be the measured centre, were 2.01 eV too high (62%). On the hollow site, which was tried afterwards, its +1/0 level was 0.43 eV too low (13%), and its 0/−1 level 0.92 eV too high (28%). Against 46 measured levels of main-group defects in bulk crystals, placed in the middle of such stacks' channels, HSE06 gave a value for 43, and was 0.13 eV off on average (7% of the gap). That missed our marks, but beat predicting no change between like cases. Against 24 measured levels of transition metals placed likewise, HSE06 was 0.18 eV off on average (13% of the gap). That passed our check. Against 9 measured levels in insulators, which are less surely assigned, HSE06 gave a value for 7, and was 0.54 eV off on average (8% of the insulator's calculated gap), mostly too low. That missed our marks, but beat predicting no change between like cases. Against 36 measured valence offsets at insulators, HSE06 was 0.73 eV off on average (36% of their size), mostly too low. That missed our marks, but beat predicting no change between like cases. HSE06's isotropic hyperfine couplings were a median of 22% from 9 measured ones. That missed our marks, but beat predicting no change between like cases. For SiO₂ on the polar faces of GaN, the HSE06 barrier for holes from GaN into amorphous SiO₂, at its (0001) face, is 1.16 eV (53%) under the median of 4 laboratories' measurements, which span 1.4 eV. For SiO₂ on the polar faces of GaN, the HSE06 barrier for holes from GaN into amorphous SiO₂, at its (000-1) face, is 1.60 eV (60%) under the median of 2 laboratories' measurements, which span 1.1 eV. For SiO₂ on the polar faces of GaN, the HSE06 barrier for electrons from GaN into amorphous SiO₂, at its (0001) face, is 0.31 eV (11%) over one laboratory's measurement. For SiO₂ on the polar faces of GaN, the HSE06 barrier for electrons from GaN into amorphous SiO₂, at its (000-1) face, is 1.10 eV (52%) over one laboratory's measurement."], "members": [{"member": "2 F", "note": "At mid-gap HSE06 has the charge +2 when bare, and 0 with the passivant. Bare: In HSE06's charge +2 one of the stack's own H atoms has left its bond (Ga141–H155), which makes another defect. Its energy and levels include that reaction.", "HSE06": -8.74, "HISS": -9.26, "r²SCAN": -9.22}, {"member": "2 H", "note": "At mid-gap HSE06 has the charge +2 when bare, and +2 with the passivant. In HSE06's charge +4 the passivant has left the vacancy's neighbours, and bonds only to O154 and O261. That charge's energies and levels are those of the open vacancy with the passivant beside it. Bare: In HSE06's charge +2 one of the stack's own H atoms has left its bond (Ga141–H155), which makes another defect. Its energy and levels include that reaction. With the passivant: In HSE06's charge +4 and +2 one of the stack's own H atoms has left its bond (Ga141–H155), which makes another defect. Its energy and levels include that reaction."}, {"member": "F", "note": "At mid-gap HSE06 has the charge +2 when bare, and +1 with the passivant. In HSE06's charge −1 the passivant has left the defect's own atoms, and bonds to Ga144. Bare: In HSE06's charge +2 one of the stack's own H atoms has left its bond (Ga141–H155), which makes another defect. Its energy and levels include that reaction.", "HSE06": -5.29, "HISS": -5.71, "r²SCAN": -5.44}, {"member": "H", "note": "At mid-gap HSE06 has the charge +2 when bare, and +1 with the passivant. In HSE06's charge +3 the passivant has left the vacancy's neighbours, and bonds only to O153. That charge's energies and levels are those of the open vacancy with the passivant beside it. In HSE06's charge +2 the passivant has left the vacancy's neighbours, and bonds only to O261. That charge's energies and levels are those of the open vacancy with the passivant beside it. In HSE06's charge +1 the passivant has left the vacancy's neighbours, and bonds only to O261. That charge's energies and levels are those of the open vacancy with the passivant beside it. In HSE06's charge −1 the passivant has left the defect's own atoms, and bonds to Ga144. Bare: In HSE06's charge +2 one of the stack's own H atoms has left its bond (Ga141–H155), which makes another defect. Its energy and levels include that reaction. With the passivant: In charge +1 the atoms ended in different forms in HSE06 and r²SCAN, so part of their difference is one of structure. With the passivant: In HSE06's charge +3 one of the stack's own H atoms has left its bond (Ga141–H155), which makes another defect. Its energy and levels include that reaction.", "HISS": -0.9}]}, {"quantity": "the level +1/0 with the passivant, in eV over the valence edge of GaN"}, {"quantity": "the level +1/−1 with the passivant, in eV over the valence edge of GaN"}, {"quantity": "the level 0/−1 with the passivant, in eV over the valence edge of GaN"}]}